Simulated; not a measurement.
{"formula": "Y3Fe6CoNi2", "space_group": "R-3m", "property": "band gap", "method": {"name": "HSE06, without phonons or spin–orbit coupling", "program": "dft", "known_error": "In our tests HSE06 closed several narrow gaps, of up to 0.3 eV, and an optical one of 0.75 eV. A zero can also be false where the real crystal has a lower symmetry."}, "notes": ["The remaining notes are on the crystal's structure and ground state.", "r²SCAN puts the magnetic metals Cr, Fe and Co too low in energy beside many of their compounds, so one that has been made can seem unstable, most of all where that element is among its competing phases.", "r²SCAN can give a metal moments that are too large, or that the real one lacks, and can choose the wrong order."], "values": {"band_gap_eV": 0.0}, "structure": {"cell": {"a": 5.097, "c": 24.629}, "sites": [["Y", "3a", 0, 0, 0], ["Y", "6c", 0, 0, 0.1421], ["Fe", "18h", 0.1657, 0.8343, 0.4152], ["Co", "3b", 0, 0, 0.5], ["Ni", "6c", 0, 0, 0.3318]], "relaxed_in": "r²SCAN", "starting_structure": "a calculated one from the Open Quantum Materials Database"}, "ground_state": {"method": "r²SCAN", "program": "dft", "energy_above_hull_meV_per_atom": 91, "band_gap_eV": 0.0, "magnetic_order": "ferromagnetic"}, "notes_on_the_results": {"notes": ["Neither spin has a gap at the Fermi level in HSE06."]}, "run_times": {"this_property": ["HSE06 single point with band energies (12 atoms, 108 k-points, bands at 9 k-points, spin-polarised): 2.1 min on 16 vCPUs (AMD EPYC).", "HSE06 single point (12 atoms, 108 k-points, spin-polarised): 52 s on 16 vCPUs (AMD EPYC).", "Together these used 48 vCPU-minutes."]}}